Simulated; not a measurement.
{"case": "Sc in place of W at the interface of WSi₂(110) on Si(001)", "method": "The results below are calculated by density functional theory, and not measured. Each follows the name of its functional. The learned potential PET-MAD relaxed 211 starting structures. From its lowest and undistorted sites, r²SCAN in our DFT code (PAW, 500 eV, Gaussian smearing of 0.1 eV) relaxed 14 to 0.02 eV/Å on a shifted 3×2 k-mesh, and gave the listed sites' values on 6×4. The slab has a dipole correction. Its two ends are held, at the distance that PET-MAD's relaxation or else the clean cell gave, unless r²SCAN's stress across it was over 0.3 GPa and so reset that. HSE06, also in our DFT code, ran on the whole cell at r²SCAN's structures. Its value is its difference from r²SCAN on 3×2, added to r²SCAN's. Taking that on 2×1 instead moves the energies and shifts that are given by up to 0.06 eV. Band edges are the bulk crystal's in the same functional, placed in the cell by the potential at its atoms. For the lower density, only each region's lowest site, and any undistorted rival of a distorted one, were relaxed again by r²SCAN in a wider cell, with spin where they had it and values on 2×3. The meshes leave a change of under about 0.03 eV between the densities unresolved. A site has spin only where a moment is given. Nothing has spin–orbit coupling.", "check_against_measurements": "This method failed its check against measurements: r²SCAN missed 14 segregation and partition energies at silicides and germanides by 0.46 eV (root mean square), against 0.28 eV for guessing zero, though nearly all of those rest on one study each and about half weren't at equilibrium. Its shifts at the lowest site missed 22 measured changes in the effective barrier, mostly at unknown densities of dopant, by 0.26 eV, against 0.29 eV for guessing no change, and had the right sign for only 11 of the 15 that were 0.1 eV or more. No measurement tested the segregation energy from the semiconductor's interior, which site is lowest, the barriers themselves, or any value in HSE06 or at the lower density.", "numerical_checks": "In 24 cases at contacts, r²SCAN single points in VASP came within 0.08 eV of our DFT code's for one segregation energy each and any shift, and a finer k-mesh moved those by up to 0.04 eV. A longer search found no lower site for that energy but for a form of Se in Si that only a dense sheet can take. A slab thinner by a fifth moved four dopants' energies at one contact by up to 0.07 eV from the semiconductor's interior and 0.13 eV from the metal's.", "limits": "This is one ordered interface at 0 K, with one dopant atom in each cell. It has no steps, dislocations, vacancies, clusters or second phases, which can dominate a real sample, and nothing tests whether so much of the dopant would dissolve.", "interface": "Calculated figures here are r²SCAN's, unless another method is named. WSi₂ (C11b, space group I4/mmm, with a = 3.21 and c = 7.80 Å before straining) is laid with its (110) face on Si(001), and its [1 −1 1] direction along the semiconductor's [1 1 0]. The semiconductor has r²SCAN's own lattice, and the contact is strained to fit it, by +2.3% along that direction and −1.9% across it, with a shear strain of 0.3%. This orientation was picked because it fits a small cell, and needn't be the one in which a real film grows. The Si ends in a plane of 6 Si, with 2 bonds between those atoms. The next plane has 1 Si, and the one over it 10 Si and 5 W. At the interface, 1 Si lies off the contact's own sites, and is counted with it. The bonds from the semiconductor to the contact, up to 1.2 times the sum of the covalent radii, are 6 Si–W of 2.44 to 2.66 Å and 4 Si–Si of 2.41 to 2.55 Å. The slab has 29 Å of the semiconductor under 16 Å of the contact. The contact's far face is held on the strained crystal's sites, and is bare. Hydrogen closes every bond of the semiconductor's far face. The learned potential PET-MAD searched over where each crystal ends and how the two lie, with single atoms of W and Si added or removed, and r²SCAN relaxed 10 of its lowest structures. The lowest of those was taken. Short anneals with that potential then found no lower arrangement of the same atoms. The search may have missed a lower structure, and kept only abrupt ones, so any mixing or further reaction of the two crystals is left out. The structure wasn't compared with a measured one.", "definitions": "The segregation energy is that of the cell with Sc on the lowest site found at the interface, less that with it on the lowest found in one side's interior, both in place of W. It is negative where the dopant prefers the interface, which reaches from about 3.6 Å under the boundary to 3.3 Å over it. The boundary is the height at which Si, below, meets WSi₂. The energies in sites count from that lowest site at the interface. Every cell is neutral and has one dopant, so in an interior too the dopants form a sheet. Its carriers can pass to the other side, 1 to 2 nm away, so that reference isn't a bulk crystal's at a set Fermi level. The shift is the doped cell's barrier for electrons less the clean cell's, from the electrostatic potential at the deep atoms of each side, so that it includes any band bending in the first 1 to 2 nm. The barrier for holes changes by as much the other way. A barrier lies between the Fermi level and a band edge of bulk Si, and is negative where the Fermi level is in that band. Sc was also tried in place of Si or as an interstitial, with DFT only where the potential put that near the lowest. Sites that replace different atoms are compared at the chemical potentials that the crystals Si and WSi₂ set.", "warnings": ["Some of these results are doubtful; see the notes after them."], "dopant_density_in_1e14_per_cm2": 1.12, "segregation_energy_eV": {"from the interior of WSi₂": {"r2SCAN": -0.78, "HSE06": -0.89}}, "electron_barrier_shift_eV": {"r2SCAN": 0.02, "HSE06": 0.02}, "lowest_site_at_the_interface": {"relaxed_in": "r2SCAN", "place": "the second atomic layer of WSi₂", "sort": "in place of W", "height_over_the_boundary_A": 1.8, "neighbours": "10 Si at 2.61 to 2.97 Å and 2 W at 3.33 to 3.46 Å", "replaces_atom": 154, "moved_off_that_site_A": 0.4, "largest_move_of_another_atom_A": 0.6}, "barriers_eV": {"r2SCAN": {"clean": {"for electrons": 0.59, "for holes": 0.19}, "doped": {"for electrons": 0.61, "for holes": 0.17}}, "HSE06": {"clean": {"for electrons": 0.83, "for holes": 0.32}, "doped": {"for electrons": 0.85, "for holes": 0.3}}}, "at_a_lower_density_in_r2SCAN": {"dopant_density_in_1e14_per_cm2": 0.56, "segregation_energy_eV": {"from the interior of WSi₂": -0.62}, "electron_barrier_shift_eV": 0.05, "neighbours_at_the_interface": "10 Si at 2.65 to 3.20 Å and 2 W at 3.35 to 3.52 Å"}, "over_all_sorts_of_site_in_r2SCAN": {"lowest_sort": {"at the interface": "as an interstitial", "inside Si": "as an interstitial", "inside WSi₂": "in place of W"}, "segregation_energy_eV": {"from the interior of Si": -3.62, "from the interior of WSi₂": -2.15}, "electron_barrier_shift_eV": -0.16}, "sites": [{"relaxed_in": "r2SCAN", "place": "the interior of Si", "sort": "as an interstitial", "height_over_the_boundary_A": -13.7, "neighbours": "10 Si at 2.51 to 2.83 Å", "moment_muB": {"r2SCAN": 1.5}, "counts_as_the_interface": false, "energy_eV": {"r2SCAN": 2.24}, "raises_the_upper_ends_levels_against_the_lowers_by_eV": {"r2SCAN": 0.54}}, {"relaxed_in": "r2SCAN", "place": "the interface", "sort": "as an interstitial", "height_over_the_boundary_A": 0.0, "neighbours": "10 Si at 2.59 to 3.28 Å and 2 W at 2.95 to 3.49 Å", "largest_move_of_another_atom_A": 0.6, "counts_as_the_interface": true, "energy_eV": {"r2SCAN": -1.35}, "electron_barrier_shift_eV": {"r2SCAN": -0.13}}, {"relaxed_in": "r2SCAN", "place": "the interface", "sort": "as an interstitial", "height_over_the_boundary_A": 0.0, "neighbours": "10 Si at 2.57 to 3.03 Å and 2 W at 3.01 to 3.28 Å", "counts_as_the_interface": true, "energy_eV": {"r2SCAN": -1.37, "HSE06": -1.36}, "electron_barrier_shift_eV": {"r2SCAN": -0.16, "HSE06": -0.21}}, {"relaxed_in": "r2SCAN", "place": "the second atomic layer of WSi₂", "sort": "in place of W", "height_over_the_boundary_A": 1.7, "neighbours": "9 Si at 2.65 to 2.86 Å and 2 W at 3.41 to 3.54 Å", "replaces_atom": 172, "moved_off_that_site_A": 0.5, "counts_as_the_interface": true, "energy_eV": {"r2SCAN": 0.16}, "electron_barrier_shift_eV": {"r2SCAN": 0.03}}, {"relaxed_in": "r2SCAN", "place": "the second atomic layer of WSi₂", "sort": "in place of W", "height_over_the_boundary_A": 1.8, "neighbours": "9 Si at 2.64 to 2.84 Å and 2 W at 3.45 to 3.46 Å", "replaces_atom": 163, "moved_off_that_site_A": 0.5, "largest_move_of_another_atom_A": 0.7, "counts_as_the_interface": true, "energy_eV": {"r2SCAN": 0.56}, "electron_barrier_shift_eV": {"r2SCAN": -0.03}}, {"relaxed_in": "r2SCAN", "place": "the second atomic layer of WSi₂", "sort": "in place of W", "height_over_the_boundary_A": 1.8, "neighbours": "10 Si at 2.61 to 2.97 Å and 2 W at 3.33 to 3.46 Å", "replaces_atom": 154, "moved_off_that_site_A": 0.4, "largest_move_of_another_atom_A": 0.6, "counts_as_the_interface": true, "energy_eV": {"r2SCAN": 0.0, "HSE06": 0.0}, "electron_barrier_shift_eV": {"r2SCAN": 0.02, "HSE06": 0.02}}, {"relaxed_in": "r2SCAN", "place": "the second atomic layer of WSi₂", "sort": "in place of W", "height_over_the_boundary_A": 1.9, "neighbours": "10 Si at 2.60 to 2.79 Å and 2 W at 3.28 to 3.40 Å", "replaces_atom": 181, "counts_as_the_interface": true, "energy_eV": {"r2SCAN": 0.23}, "electron_barrier_shift_eV": {"r2SCAN": -0.01}}, {"relaxed_in": "r2SCAN", "place": "the interior of WSi₂", "sort": "in place of W", "height_over_the_boundary_A": 8.9, "neighbours": "10 Si at 2.61 to 2.69 Å and 4 W at 3.17 to 3.19 Å", "replaces_atom": 204, "counts_as_the_interface": false, "energy_eV": {"r2SCAN": 0.78, "HSE06": 0.89}}], "change_in_an_electrons_potential_energy": {"about": "In r²SCAN, with the dopant on that lowest site: the median over the other atoms in slices of 4 Å, against the deep atoms of Si.", "height_over_the_boundary_A": [-29, -26, -22, -18, -14, -10, -6, -2, 2, 6, 10, 15], "eV": [0.0, 0.0, 0.0, 0.0, 0.0, 0.0, -0.01, -0.06, 0.01, -0.05, -0.03, 0.0]}, "structures": {"about": "Cartesian positions in Å, both relaxed in r²SCAN. The doped one has the lowest site at the interface, and began from PET-MAD's relaxed structure. Atoms count from 1.", "cell": [[-7.6993, 0.0, 0.0], [-3.8496, -11.5489, 0.0], [0.0, 0.0, 58.7165]], "boundary_z": 36.51, "held_atoms": [1, 2, 9, 10, 17, 18, 25, 26, 33, 34, 41, 42, 49, 50, 51, 52, 53, 54, 55, 56, 57, 58, 59, 60, 196, 198, 199, 200, 201, 202, 208, 210, 211, 212, 213, 214, 220, 222, 223, 224, 225, 226, 232, 234, 235, 236, 237, 238, 244, 246, 247, 248, 249, 250], "clean": ["Si -3.859 -9.932 7.873", "Si -5.785 -1.885 9.159", "Si -9.632 -11.513 10.518", "Si -3.857 -3.852 11.878", "Si -3.856 -1.927 13.238", "Si -1.930 -5.773 14.601", "Si -1.929 -3.848 15.961", "Si -7.703 -7.699 17.323", "Si -3.859 -6.082 7.873", "Si -9.634 -9.584 9.159", "Si -9.632 -7.663 10.518", "Si -3.857 -0.002 11.878", "Si -7.705 -9.626 13.239", "Si -1.930 -1.924 14.600", "Si -1.929 0.001 15.960", "Si -7.703 -3.848 17.323", "Si -7.709 -9.932 7.874", "Si -1.935 -1.885 9.159", "Si -5.782 -11.513 10.518", "Si -7.707 -3.852 11.878", "Si -7.705 -1.927 13.238", "Si -5.780 -5.773 14.601", "Si -5.778 -3.848 15.961", "Si -3.853 -7.699 17.323", "Si -7.709 -6.082 7.873", "Si -5.784 -9.584 9.159", "Si -5.782 -7.664 10.518", "Si -0.007 -0.002 11.878", "Si -3.856 -9.626 13.239", "Si -5.780 -1.924 14.599", "Si -5.779 0.001 15.960", "Si -3.853 -3.848 17.323", "Si -7.709 -2.233 7.873", "Si -5.784 -5.735 9.158", "Si -5.783 -3.814 10.518", "Si -3.857 -7.701 11.878", "Si -3.856 -5.776 13.239", "Si -9.630 -9.623 14.600", "Si -9.628 -7.698 15.961", "Si -3.853 0.001 17.321", "Si -3.860 -2.232 7.873", "Si -1.935 -5.735 9.158", "Si -1.933 -3.814 10.518", "Si -7.707 -7.701 11.878", "Si -7.705 -5.776 13.239", "Si -5.780 -9.623 14.600", "Si -5.778 -7.698 15.961", "Si -0.004 0.000 17.322", "H -3.859 -11.405 7.671", "H -3.859 -9.365 6.501", "H -3.859 -5.514 6.500", "H -3.860 -7.555 7.669", "H -7.709 -9.366 6.501", "H -7.709 -11.405 7.672", "H -7.709 -7.556 7.669", "H -7.709 -5.515 6.500", "H -7.709 -3.706 7.670", "H -7.709 -1.666 6.500", "H -3.860 -1.665 6.500", "H -3.859 -3.705 7.670", "Si -7.701 -5.773 18.683", "Si -5.776 -9.625 20.045", "Si -5.774 -7.700 21.403", "Si -3.850 -11.547 22.775", "Si -3.846 -9.618 24.134", "Si -5.771 -1.928 25.496", "Si -9.614 -11.547 26.852", "Si -3.850 -3.865 28.211", "Si -7.701 -1.923 18.684", "Si -5.776 -5.773 20.045", "Si -5.775 -3.847 21.405", "Si -3.849 -7.701 22.763", "Si -3.850 -5.778 24.123", "Si -9.616 -9.620 25.493", "Si -9.612 -7.689 26.847", "Si -7.691 -11.539 28.219", "Si -3.852 -5.773 18.683", "Si -9.626 -9.625 20.045", "Si -9.624 -7.700 21.402", "Si -3.848 0.000 22.772", "Si -7.694 -9.620 24.129", "Si -1.924 -1.926 25.498", "Si -5.771 -11.540 26.851", "Si -7.697 -3.874 28.206", "Si -3.852 -1.922 18.684", "Si -1.926 -5.773 20.045", "Si -1.926 -3.848 21.406", "Si -7.699 -7.699 22.763", "Si -7.699 -5.773 24.119", "Si -5.772 -9.613 25.496", "Si -5.778 -7.687 26.862", "Si -3.843 -11.544 28.205", "Si -7.701 -9.625 18.683", "Si -1.927 -1.923 20.046", "Si -1.924 0.001 21.410", "Si -7.699 -3.845 22.766", "Si -7.698 -1.924 24.135", "Si -5.777 -5.778 25.481", "Si -5.772 -3.863 26.847", "Si -3.836 -7.678 28.200", "Si -3.852 -9.625 18.683", "Si -5.776 -1.921 20.046", "Si -9.624 -11.547 21.411", "Si -3.850 -3.849 22.768", "Si -3.847 -1.927 24.133", "Si -1.922 -5.775 25.478", "Si -1.925 -3.862 26.849", "Si -7.703 -7.688 28.235", "Si -3.843 -1.934 29.552", "Si -1.915 -5.759 30.998", "Si -1.865 -3.809 32.357", "Si -7.686 -7.743 33.698", "Si -7.615 -5.819 35.029", "Si -5.830 -9.978 36.377", "Si -7.712 -9.616 29.594", "Si -1.910 -1.951 30.899", "Si -1.946 -0.008 32.196", "Si -7.570 -3.871 33.666", "Si -7.629 -1.985 35.102", "Si -7.695 -1.941 29.536", "Si -5.743 -5.791 30.966", "Si -5.698 -3.829 32.271", "Si -3.848 -7.702 33.745", "Si -3.809 -5.706 35.059", "Si -9.666 -10.299 36.232", "Si -3.846 -9.600 29.543", "Si -5.777 -1.930 30.890", "Si -5.871 -0.021 32.250", "Si -3.818 -3.772 33.709", "Si -3.863 -1.732 34.974", "Si -9.541 -5.638 36.378", "Si -3.825 -5.777 29.597", "Si -9.660 -9.606 30.946", "Si -9.631 -7.699 32.352", "Si -7.743 -11.502 33.479", "Si -7.717 -9.713 34.992", "Si -2.394 -0.835 36.584", "Si -7.690 -5.770 29.617", "Si -5.753 -9.601 30.909", "Si -5.754 -7.723 32.338", "Si -0.096 -0.054 33.645", "Si -3.905 -9.700 35.030", "Si -5.749 -1.143 36.285", "Si -4.733 -11.378 38.535", "W -2.192 -2.159 38.755", "Si -6.703 -10.239 40.854", "Si -3.483 -9.100 38.624", "W -4.146 -0.997 40.884", "Si -8.623 -9.089 43.136", "Si -5.411 -7.937 40.877", "W -9.902 -11.409 43.165", "Si -7.344 -6.800 43.137", "Si -4.757 -2.187 38.504", "W -6.052 -4.476 38.666", "Si -6.702 -0.994 40.865", "Si -7.362 -11.358 38.553", "W -7.973 -3.323 40.913", "Si -4.770 -11.390 43.148", "Si -9.256 -10.248 40.815", "W -2.205 -2.167 43.164", "Si -3.492 -9.110 43.139", "Si -4.733 -6.825 38.533", "W -6.044 -9.110 38.731", "Si -6.699 -5.640 40.864", "Si -3.510 -4.477 38.669", "W -7.990 -7.931 40.917", "Si -8.619 -4.470 43.154", "Si -5.409 -3.320 40.867", "W -9.910 -6.786 43.174", "Si -7.334 -2.177 43.144", "Si -8.592 -4.513 38.668", "W -9.892 -6.735 38.684", "Si -2.860 -3.321 40.901", "Si -7.336 -2.198 38.634", "W -4.142 -5.634 40.918", "Si -4.769 -2.151 43.139", "Si -1.560 -0.989 40.881", "W -6.057 -4.475 43.172", "Si -7.344 -11.418 43.130", "Si -8.620 -9.021 38.434", "W -9.916 -11.390 38.593", "Si -2.854 -7.940 40.876", "Si -7.331 -6.887 38.595", "W -4.119 -10.256 40.919", "Si -4.773 -6.778 43.153", "Si -9.274 -5.647 40.875", "W -6.057 -9.100 43.171", "Si -3.493 -4.490 43.149", "Si -1.346 -3.157 36.653", "Si -5.716 -5.312 36.401", "Si -2.846 -7.933 45.414", "W -4.130 -10.253 45.430", "Si -4.769 -6.777 47.685", "Si -9.265 -5.645 45.417", "W -6.054 -9.098 47.687", "Si -6.692 -5.619 49.948", "Si -3.489 -4.489 47.685", "W -7.977 -7.943 49.948", "Si -8.617 -4.464 52.216", "Si -5.412 -3.338 49.948", "W -9.902 -6.788 52.216", "Si -7.337 -2.183 52.217", "Si -6.697 -10.242 45.411", "W -4.129 -1.014 45.426", "Si -8.618 -9.087 47.683", "Si -5.417 -7.956 45.415", "W -9.903 -11.408 47.685", "Si -2.842 -7.928 49.948", "Si -7.339 -6.800 47.684", "W -4.127 -10.253 49.948", "Si -4.767 -6.774 52.216", "Si -9.262 -5.647 49.948", "W -6.052 -9.098 52.216", "Si -3.488 -4.493 52.217", "Si -2.845 -3.311 45.418", "W -4.131 -5.633 45.433", "Si -4.768 -2.155 47.685", "Si -1.564 -1.023 45.417", "W -6.053 -4.477 47.687", "Si -6.692 -0.999 49.948", "Si -7.339 -11.420 47.685", "W -7.977 -3.323 49.948", "Si -4.767 -11.393 52.216", "Si -9.262 -10.267 49.948", "W -2.203 -2.168 52.216", "Si -3.488 -9.112 52.217", "Si -6.694 -1.000 45.411", "W -7.981 -3.321 45.428", "Si -4.769 -11.395 47.685", "Si -9.264 -10.264 45.411", "W -2.204 -2.167 47.687", "Si -6.692 -10.238 49.948", "Si -3.489 -9.110 47.686", "W -4.127 -1.014 49.948", "Si -8.617 -9.083 52.216", "Si -5.412 -7.957 49.948", "W -9.902 -11.408 52.216", "Si -7.337 -6.802 52.217", "Si -6.695 -5.622 45.413", "W -7.981 -7.943 45.430", "Si -8.618 -4.466 47.685", "Si -5.414 -3.333 45.413", "W -9.903 -6.788 47.688", "Si -2.842 -3.309 49.948", "Si -7.338 -2.179 47.685", "W -4.127 -5.633 49.948", "Si -4.767 -2.154 52.216", "Si -1.563 -1.028 49.948", "W -6.052 -4.478 52.216", "Si -7.337 -11.422 52.217"], "doped": ["Si -3.859 -9.932 7.868", "Si -5.785 -1.885 9.153", "Si -9.610 -11.512 10.512", "Si -3.829 -3.846 11.872", "Si -3.810 -1.920 13.232", "Si -1.879 -5.763 14.594", "Si -1.860 -3.836 15.954", "Si -7.628 -7.684 17.316", "Si -3.859 -6.082 7.867", "Si -9.634 -9.584 9.153", "Si -9.610 -7.663 10.512", "Si -3.829 0.004 11.872", "Si -7.660 -9.619 13.232", "Si -1.879 -1.913 14.593", "Si -1.860 0.013 15.953", "Si -7.628 -3.832 17.316", "Si -7.709 -9.932 7.868", "Si -1.935 -1.885 9.153", "Si -5.760 -11.512 10.512", "Si -7.679 -3.846 11.872", "Si -7.660 -1.920 13.232", "Si -5.729 -5.763 14.594", "Si -5.710 -3.836 15.954", "Si -3.778 -7.684 17.316", "Si -7.709 -6.082 7.867", "Si -5.784 -9.584 9.153", "Si -5.760 -7.663 10.512", "Si 0.020 0.004 11.872", "Si -3.810 -9.619 13.232", "Si -5.729 -1.913 14.593", "Si -5.710 0.013 15.953", "Si -3.778 -3.832 17.316", "Si -7.709 -2.233 7.868", "Si -5.784 -5.735 9.153", "Si -5.760 -3.813 10.512", "Si -3.829 -7.695 11.872", "Si -3.811 -5.769 13.233", "Si -9.579 -9.612 14.593", "Si -9.559 -7.687 15.954", "Si -3.779 0.016 17.313", "Si -3.860 -2.232 7.868", "Si -1.935 -5.735 9.153", "Si -1.911 -3.813 10.512", "Si -7.679 -7.695 11.872", "Si -7.660 -5.769 13.233", "Si -5.729 -9.612 14.593", "Si -5.710 -7.687 15.954", "Si 0.071 0.016 17.314", "H -3.859 -11.405 7.665", "H -3.859 -9.365 6.495", "H -3.859 -5.514 6.495", "H -3.860 -7.555 7.663", "H -7.709 -9.365 6.495", "H -7.709 -11.405 7.666", "H -7.709 -7.555 7.663", "H -7.709 -5.515 6.494", "H -7.709 -3.706 7.665", "H -7.709 -1.666 6.495", "H -3.860 -1.665 6.495", "H -3.859 -3.705 7.664", "Si -7.608 -5.757 18.676", "Si -5.678 -9.606 20.038", "Si -5.658 -7.679 21.395", "Si -3.727 -11.523 22.769", "Si -3.707 -9.593 24.128", "Si -5.624 -1.901 25.487", "Si -9.447 -11.519 26.840", "Si -3.682 -3.837 28.212", "Si -7.609 -1.906 18.676", "Si -5.677 -5.753 20.036", "Si -5.658 -3.825 21.395", "Si -3.727 -7.677 22.755", "Si -3.711 -5.749 24.109", "Si -9.472 -9.587 25.489", "Si -9.458 -7.650 26.841", "Si -7.515 -11.523 28.202", "Si -3.759 -5.757 18.675", "Si -9.528 -9.606 20.038", "Si -9.508 -7.679 21.395", "Si -3.727 0.027 22.767", "Si -7.556 -9.591 24.124", "Si -1.775 -1.900 25.489", "Si -5.600 -11.516 26.840", "Si -7.531 -3.840 28.195", "Si -3.759 -1.905 18.676", "Si -1.828 -5.753 20.036", "Si -1.809 -3.826 21.395", "Si -7.577 -7.674 22.755", "Si -7.560 -5.745 24.109", "Si -5.626 -9.584 25.490", "Si -5.613 -7.649 26.847", "Si -3.666 -11.505 28.197", "Si -7.609 -9.609 18.676", "Si -1.828 -1.901 20.038", "Si -1.808 0.023 21.404", "Si -7.577 -3.821 22.754", "Si -7.556 -1.903 24.125", "Si -5.630 -5.744 25.467", "Si -5.608 -3.834 26.842", "Si -3.677 -7.630 28.201", "Si -3.759 -9.608 18.676", "Si -5.678 -1.900 20.038", "Si -9.508 -11.526 21.404", "Si -3.727 -3.822 22.756", "Si -3.706 -1.901 24.125", "Si -1.780 -5.743 25.466", "Si -1.766 -3.834 26.843", "Si -7.533 -7.642 28.211", "Si -3.656 -1.910 29.557", "Si -1.717 -5.725 31.001", "Si -1.648 -3.770 32.355", "Si -7.416 -7.683 33.763", "Si -7.194 -5.753 35.178", "Si -5.650 -10.035 36.362", "Si -7.507 -9.582 29.540", "Si -1.707 -1.914 30.891", "Si -1.762 0.043 32.170", "Si -7.402 -3.811 33.762", "Si -7.524 -1.806 35.094", "Si -7.507 -1.906 29.521", "Si -5.577 -5.738 30.989", "Si -5.536 -3.778 32.324", "Si -3.582 -7.710 33.660", "Si -3.306 -5.721 34.889", "Si -9.496 -10.233 36.252", "Si -3.650 -9.555 29.535", "Si -5.595 -1.907 30.890", "Si -5.664 0.037 32.192", "Si -3.595 -3.724 33.685", "Si -3.682 -1.700 34.965", "Si -9.203 -5.725 36.429", "Si -3.652 -5.737 29.618", "Si -9.425 -9.558 30.897", "Si -9.344 -7.680 32.336", "Si -7.564 -11.482 33.452", "Si -7.532 -9.716 34.987", "Si -1.906 -1.053 36.353", "Si -7.507 -5.733 29.610", "Si -5.570 -9.555 30.880", "Si -5.539 -7.692 32.329", "Si 0.116 0.052 33.564", "Si -3.721 -9.650 35.023", "Si -5.593 -1.122 36.291", "Si -4.760 -11.356 38.517", "W -2.223 -2.098 38.719", "Si -6.727 -10.240 40.894", "Si -3.494 -9.101 38.660", "W -4.185 -1.000 40.888", "Si -8.648 -9.089 43.156", "Si -5.453 -7.947 40.861", "W -9.926 -11.409 43.173", "Si -7.369 -6.795 43.123", "Si -4.755 -2.088 38.532", "Sc -6.239 -4.422 38.310", "Si -6.726 -0.969 40.911", "Si -7.346 -11.396 38.670", "W -8.001 -3.311 40.910", "Si -4.795 -11.390 43.158", "Si -9.279 -10.238 40.835", "W -2.230 -2.172 43.145", "Si -3.519 -9.110 43.146", "Si -4.745 -6.986 38.385", "W -6.082 -9.171 38.734", "Si -6.736 -5.627 40.822", "Si -3.550 -4.505 38.498", "W -8.017 -7.943 40.940", "Si -8.650 -4.471 43.153", "Si -5.470 -3.326 40.833", "W -9.952 -6.781 43.165", "Si -7.361 -2.176 43.157", "Si -8.811 -4.506 38.838", "W -9.913 -6.778 38.699", "Si -2.910 -3.323 40.860", "Si -7.392 -2.033 38.710", "W -4.205 -5.614 40.837", "Si -4.798 -2.162 43.133", "Si -1.592 -0.991 40.868", "W -6.084 -4.477 43.155", "Si -7.367 -11.420 43.148", "Si -8.632 -9.050 38.396", "W -9.919 -11.345 38.597", "Si -2.891 -7.946 40.881", "Si -7.386 -6.970 38.635", "W -4.139 -10.250 40.927", "Si -4.808 -6.771 43.136", "Si -9.322 -5.680 40.911", "W -6.080 -9.102 43.172", "Si -3.529 -4.491 43.125", "Si -0.816 -3.286 36.895", "Si -4.991 -5.713 36.421", "Si -2.869 -7.931 45.419", "W -4.149 -10.254 45.431", "Si -4.779 -6.775 47.685", "Si -9.286 -5.644 45.417", "W -6.064 -9.097 47.685", "Si -6.692 -5.619 49.948", "Si -3.500 -4.490 47.683", "W -7.977 -7.943 49.948", "Si -8.617 -4.464 52.216", "Si -5.412 -3.338 49.948", "W -9.902 -6.788 52.216", "Si -7.337 -2.183 52.217", "Si -6.714 -10.240 45.416", "W -4.147 -1.018 45.425", "Si -8.628 -9.084 47.686", "Si -5.435 -7.952 45.415", "W -9.912 -11.409 47.686", "Si -2.842 -7.928 49.948", "Si -7.349 -6.799 47.686", "W -4.127 -10.253 49.948", "Si -4.767 -6.774 52.216", "Si -9.262 -5.647 49.948", "W -6.052 -9.098 52.216", "Si -3.488 -4.493 52.217", "Si -2.866 -3.314 45.410", "W -4.151 -5.633 45.423", "Si -4.778 -2.158 47.685", "Si -1.583 -1.027 45.417", "W -6.064 -4.478 47.684", "Si -6.692 -0.999 49.948", "Si -7.348 -11.421 47.685", "W -7.977 -3.323 49.948", "Si -4.767 -11.393 52.216", "Si -9.262 -10.267 49.948", "W -2.203 -2.168 52.216", "Si -3.488 -9.112 52.217", "Si -6.711 -1.002 45.415", "W -8.000 -3.322 45.423", "Si -4.778 -11.396 47.686", "Si -9.283 -10.265 45.422", "W -2.213 -2.170 47.685", "Si -6.692 -10.238 49.948", "Si -3.499 -9.110 47.690", "W -4.127 -1.014 49.948", "Si -8.617 -9.083 52.216", "Si -5.412 -7.957 49.948", "W -9.902 -11.408 52.216", "Si -7.337 -6.802 52.217", "Si -6.714 -5.621 45.411", "W -8.002 -7.939 45.422", "Si -8.628 -4.466 47.686", "Si -5.434 -3.337 45.408", "W -9.912 -6.788 47.686", "Si -2.842 -3.309 49.948", "Si -7.348 -2.181 47.686", "W -4.127 -5.633 49.948", "Si -4.767 -2.154 52.216", "Si -1.563 -1.028 49.948", "W -6.052 -4.478 52.216", "Si -7.337 -11.422 52.217"]}, "notes_on_the_results": {"warnings": ["At the interface r²SCAN puts Sc 1.37 eV lower as an interstitial, so the main values aren't those of its lowest site.", "In r²SCAN the segregation energy from WSi₂ changes by +0.16 eV at the lower density, so the main value isn't a lone dopant's."]}, "run_times": ["r²SCAN relaxation in our DFT code, 19 runs (250 to 251 atoms): 376 to 729 s each on 16 vCPUs (AMD EPYC).", "search of the dopant's sites with the learned potential PET-MAD (250 atoms): 1,267 s on 16 vCPUs (AMD EPYC).", "r²SCAN single point in our DFT code, 11 runs (2 to 251 atoms): 3 to 878 s each on 16 vCPUs (AMD EPYC).", "r²SCAN single point in our DFT code, 12 runs (250 to 500 atoms): 261 to 656 s each on 32 vCPUs (AMD EPYC).", "run in our DFT code that needed a larger machine (251 atoms): 368 s on 16 vCPUs (AMD EPYC).", "r²SCAN relaxation in our DFT code, 5 runs (251 to 500 atoms): 444 to 1,273 s each on 32 vCPUs (AMD EPYC).", "run in our DFT code that needed a larger machine (251 atoms): 880 s on 60 vCPUs (Intel Xeon).", "r²SCAN single point in our DFT code (251 atoms): 738 s on 60 vCPUs (Intel Xeon).", "HSE06 single point in our DFT code, 7 runs (250 to 251 atoms): 121 to 476 s each on 32 vCPUs (AMD EPYC).", "HSE06 single point in our DFT code, 2 runs (2 to 250 atoms): 7 to 229 s each on 16 vCPUs (AMD EPYC).", "HSE06 single point in our DFT code (3 atoms): 34 s on 16 vCPUs (AMD EPYC).", "r²SCAN band edges of a bulk crystal in our DFT code, 2 runs (2 atoms): 5 s each on 16 vCPUs (AMD EPYC).", "HSE06 band edges of a bulk crystal in our DFT code (2 atoms): 7 s on 16 vCPUs (AMD EPYC)."]}